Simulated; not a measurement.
{"property": "formation energy and charge levels of a defect in a 2D semiconductor or insulator", "host": "monolayer WTe₂ (2H)", "formula": "WTe2", "defect": "an adatom of Pd", "symbol": "Pd_ad", "series": ["Adatoms on monolayer WTe₂, with what is put in changing", "Monolayers with Pd as an adatom, with the host changing"], "method": "Plane-wave PAW DFT in our DFT code, on a free-standing monolayer that repeats only in its plane, with no symmetry and no vibrations. r²SCAN+rVV10 made 97 rough relaxations in a cell of 36 sites at one k-point, from different sites, remade bonds, random moves and net spins, and from the lowest neutral shapes among 120 relaxations in a learned potential. The search had no starts from the learned potential PET-MAD. In 3,051 other cases its starts gave a neutral form over 0.1 eV (4% of a typical gap) below the other first starts' in 1.0%, and such a form of another defect in 2.4%. That test covered only neutral states. r²SCAN+rVV10 relaxed the lowest few at each charge in the main cell of 108 sites at Γ, and HSE06, which has no dispersion here, relaxed the lowest few of those, and each charge's shape at the next. r²SCAN+rVV10 also tried HSE06's lowest. rev-vdW-DF2 relaxed only r²SCAN+rVV10's lowest, or failing that HSE06's. Each of these three functionals has its own lattice, which is held. Forces were brought under 0.025 eV/Å. The charges from −2 to +2 were tried. The screened hybrid is a single point on HSE06's structure. It is r²SCAN with a share of exact exchange that follows the sheet's calculated screening, from 5% at short range to 100% at long range. Spin–orbit coupling is only in the values that name it, which are single points with any moment along the normal. Each listed charge's lowest state in the main cell was tested by our DFT code's search for lower electronic states. A charged cell is corrected to a lone defect by our own form of the dielectric-slab correction (after Komsa and others, Phys. Rev. X 4, 031044), with r²SCAN+rVV10's static polarisabilities and the far atoms' potentials.", "lab_check_and_known_error": "This kind missed its lab check for levels, sites and ionisation energies, and passed it for the type of doping. The levels were measured by tunnelling in Mo and W dichalcogenides on substrates, while these sheets are free, and are themselves uncertain by 0.1 to 0.35 eV. With spin–orbit shifts added, HSE06's one-electron levels missed 21 measured depths by 0.30 eV on average (14% of the gap, against a mark of 10%), mostly by being shallower, and ordered 87% of clearly different pairs rightly. Its charge transition levels missed 12 by 0.29 eV (15%), the screened hybrid's by 0.27 (14%), and both ordered only 55% rightly. HSE06 had the measured type of doping in 24 of 26 cases, and the site, shape or spin in 10 of 14, some of them measured on thicker crystals, and two hosts' ionisation energies missed by 3% on average. Before doubtful measurements were set aside those were 25 of 29, 10 of 15 and, for three hosts, 6%. No formation energy was checked against a measurement. In r²SCAN+rVV10, and mostly in Mo and W dichalcogenides, a cell about twice as large moved formation energies and levels by 0.02 eV on average (under 1% of the mean energy or gap), though a shallow carrier's can move by 0.2. In that functional VASP repeated 49 formation energies to 0.02 eV on average (0.7% of their mean size), and 99 levels to under 0.01 eV (0.3% of the gap). In 59 cases from across this kind, a search with three times the starts found an HSE06 state that was over 0.1 eV lower (4% of a typical gap) at 10 of 195 charges, by up to 0.85 eV, though at none in a Mo or W dichalcogenide.", "definitions": "A defect counts as named while its guests stay near their sites and no other atom leaves its own by most of a bond. Other defects of the same atoms, such as swaps, weren't searched in full. Charge transition levels are thermodynamic, between the lowest shapes and spins found at each charge, and include the weakly screened energy of charging a sheet in vacuum. Of the band gaps, only the screened hybrid's and G₀W₀'s have that energy too, so a level just beyond another method's edge (a negative depth) can be inside a free sheet's gap. The screened hybrid's depths can be a few tenths of an eV too large, as its gap is mostly wider than G₀W₀'s and lacks spin–orbit coupling. A substrate or a dielectric would narrow the gap, and make donors and acceptors shallower. A carrier spreads over the cell if its mean weight on the outer half of the atoms is over 60% of that on all. A charge that is only such a carrier isn't counted, and a method that doesn't hold a charge has no value for its levels. A defect that is positive at mid-gap acts as a donor, and one that is negative as an acceptor, while a neutral one may still be a deep trap. There two charges are given where a level lies within 0.1 eV, and a neutral defect's spread carrier counts as given up. The screening length is 2π times the in-plane polarisability. One-electron levels are Kohn–Sham eigenvalues above that method's valence band, aligned by the far atoms with no charge correction. They're among the ten bands on either side of the last filled one, less those that spread over the cell. Without spin or spin–orbit coupling each holds two electrons. HSE06's solid reservoirs have r²SCAN+rVV10's cells, which are scaled to its own minimum unless they hold layers, chains or molecules. In a limit that is rich in one of the host's elements, the monolayer sets the other's, and no further compound is considered. A method in which the monolayer is unstable against its elements has no such limits. Heights count from the bent sheet, and nearest atoms are in Å from the defect's middle, with z along the normal. Moments are Hirshfeld's. A small v is a vacancy.", "notes": ["This semiconducting 2H form of WTe₂ is metastable. In r²SCAN+rVV10 the 1T′ monolayer is 0.12 eV lower for each formula unit.", "HSE06 suits metals poorly, so its formation energies that rest on metallic Pd are less sure, though the levels don't rest on that. In HSE06, r²SCAN+rVV10 and rev-vdW-DF2 that metal has a cohesion of about 3.0, 4.4 and 4.0 eV an atom.", "At the charge +2, r²SCAN+rVV10 didn't hold a further hole at the defect.", "At the charge +1, r²SCAN+rVV10 didn't hold a further hole at the defect.", "At the charge -1, r²SCAN+rVV10 didn't hold a further electron at the defect.", "In r²SCAN+rVV10 the level to the charge -2 lies well inside the conduction band, and isn't listed."], "host_values": {"lattice_constants_Å": {"HSE06": [3.52], "r²SCAN+rVV10": [3.538], "rev-vdW-DF2": [3.541]}, "bonds_in_HSE06_Å": {"W–Te": [2.71]}, "band_gap_eV": {"HSE06": 1.53, "screened hybrid": 1.9, "r²SCAN+rVV10": 1.18, "rev-vdW-DF2": 1.1, "r²SCAN+rVV10 with spin–orbit coupling": 0.86, "G₀W₀ from r²SCAN, on HSE06's structure": 1.71}, "valence_band_from_the_vacuum_eV": {"HSE06": -5.0, "screened hybrid": -5.2, "r²SCAN+rVV10": -4.88, "rev-vdW-DF2": -4.9, "r²SCAN+rVV10 with spin–orbit coupling": -4.59}, "static_screening_length_in_r²SCAN+rVV10_Å": 61.4, "carriers_trapped_by_the_perfect_sheet": {"about": "In the same cells and methods, the sheet with no defect was searched for a pair of holes or of electrons that traps itself, from joined atoms and broken bonds, and in HSE06 for a single carrier, from a few distortions. A positive depth means that they are lower trapped than in the band, and a negative one that the state is metastable. No barrier to trapping was calculated, and none of this was checked against a measurement.", "states": [{"carriers": "an electron", "structure_in_HSE06": "No bond is made or broken. The largest moment is 0.49 μB, on W.", "transition": "(0/-1)", "below_the_conduction_band_eV": {"HSE06": -0.28, "screened hybrid": -0.08}}]}, "formation_energy_eV_per_formula_unit": {"HSE06": -0.39, "r²SCAN+rVV10": 0.01, "rev-vdW-DF2": 0.06}}, "formation_energy_when_neutral_eV": {"from fcc Pd": {"HSE06": 1.14, "r²SCAN+rVV10": 1.71, "rev-vdW-DF2": 1.64}}, "energy_released_as_the_free_neutral_atom_joins_the_sheet_eV": {"HSE06": 1.81, "r²SCAN+rVV10": 2.71, "rev-vdW-DF2": 2.39}, "charge_with_the_Fermi_level_at_mid_gap": {"HSE06": "0", "screened hybrid": "0", "r²SCAN+rVV10": "0", "rev-vdW-DF2": "0"}, "charges_stable_within_the_gap": {"HSE06": [0], "screened hybrid": [0]}, "charge_transition_levels": [], "agreement_of_the_methods": "HSE06, r²SCAN+rVV10 and rev-vdW-DF2 agree on the sign of the formation energy from the elements, and span 0.57 eV, or 33% of the largest. HSE06, screened hybrid, r²SCAN+rVV10 and rev-vdW-DF2 agree on its charge at mid-gap.", "states": [{"charge": 0, "method": "HSE06", "net_spin_μB": 0, "structure": "One Pd lies 1.35 Å beyond the sheet's outer plane of atoms, in line with a site of W along the normal, with 3 Te at 2.56 Å and 1 W at 3.04 Å.", "Bader_charges_e": ["Pd -0.21"], "one_electron_levels_in_the_gap_eV": {"HSE06": [], "r²SCAN+rVV10 with spin–orbit coupling": []}, "nearest_atoms": ["Pd 0.00 0.00 3.21", "Te 0.00 2.19 1.88", "Te -1.89 -1.09 1.88", "Te 1.90 -1.09 1.88", "W 0.00 0.00 0.17"]}], "lowest_neutral_shapes_of_the_search": [{"method": "r²SCAN+rVV10, roughly, in the small cell", "above_the_lowest_eV": 0.0, "net_spin_μB": 0, "structure": "One Pd lies 1.26 Å beyond the sheet's outer plane of atoms, in line with a site of W along the normal, with 3 Te at 2.54 Å and 1 W at 2.97 Å."}, {"method": "r²SCAN+rVV10, roughly, in the small cell", "above_the_lowest_eV": 0.28, "net_spin_μB": 0, "structure": "One Pd lies 1.70 Å beyond the sheet's outer plane of atoms, in a hollow, with 3 Te at 2.65 (×2) and 2.66 Å."}], "run_times": ["r²SCAN+rVV10 single point in our DFT code (36 atoms): 15 s on 4 vCPUs (AMD EPYC).", "r²SCAN+rVV10 rough relaxations of the search, up to eight in turn, in our DFT code, 17 runs (37 atoms): 64 to 1,933 s each on 4 vCPUs (AMD EPYC 9755).", "relaxations with a learned potential, and not DFT (37 atoms): 2 s on one shared H100.", "r²SCAN+rVV10 single point in our DFT code, 3 runs (108 to 109 atoms): 45 to 110 s each on 16 vCPUs (AMD EPYC, AMD EPYC 9755).", "r²SCAN+rVV10 relaxation in our DFT code, 14 runs (109 atoms): 143 to 1,346 s each on 16 vCPUs (AMD EPYC 9755, Intel Xeon 6975P-C, Intel Xeon Platinum 8488C).", "HSE06 single point in our DFT code (108 atoms): 13 s on one H100.", "HSE06 relaxation in our DFT code (109 atoms): 17 s on one H100.", "HSE06 search for a lower electronic state in our DFT code (109 atoms): 59 s on one H100.", "r²SCAN+rVV10 search for a lower electronic state in our DFT code (109 atoms): 1,023 s on 16 vCPUs (AMD EPYC 9755).", "screened hybrid single point in our DFT code (108 atoms): 33 s on one H200.", "screened hybrid single point with a search for a lower electronic state in our DFT code (109 atoms): 51 s on one H100.", "rev-vdW-DF2 single point in our DFT code (108 atoms): 26 s on 16 vCPUs (AMD EPYC).", "rev-vdW-DF2 relaxation with a search for a lower electronic state in our DFT code (109 atoms): 165 s on 16 vCPUs (AMD EPYC 9755).", "r²SCAN+rVV10 spin–orbit single point in our DFT code (108 atoms): 17 s on one H200.", "r²SCAN+rVV10 spin–orbit single point with a search for a lower electronic state in our DFT code (109 atoms): 32 s on one H100."]}